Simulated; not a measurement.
{"film": "amorphous In–Ga–Zn oxide (In:Ga:Zn = 1:2:1)", "defect": "one added H", "series": "Added H atoms in amorphous In–Ga–Zn oxide (In:Ga:Zn = 1:2:1), from site to site", "method": "Plane-wave PAW DFT in our DFT code, at the one k-point (¼, ¼, ¼) and at the film's own fixed lattice. r²SCAN found the structures, with the middle of a smooth cutoff at 330 eV in the searches and then at 540 eV. HSE06, DD-PBE0 and HISS are single points at those structures, at 510 eV. DD-PBE0 has 1/ε∞ = 0.287 of exact exchange, by the film's calculated ε∞, and HISS is a double range-separated hybrid. An even number of electrons was relaxed without spin, and then tested for a lower magnetic state in r²SCAN, but in the hybrids only at saddles with a narrow gap. \"HSE06, relaxed\" is no single point, but has each structure converged again in HSE06. At each charge DFT relaxed starting structures about the site, and for a full shell that stayed there a learned potential proposed more. The lowest form at the site was taken, which needn't be the lowest in the cell. Where hops were searched, it then settled, step by step, into any lower minimum that it reaches with its electrons kept, either over less than 0.2 eV or, if that minimum is no hop away, by a way no higher than its lowest hop. Values are for the settled form unless they say otherwise. H was searched throughout one sphere, of radius 3.5 Å about an O, so its forms lie at different places. At +1 it's a hydroxyl. At −1 it was searched as H⁻ on metal, and separately as a hydroxyl beside two electrons that metals trap within 4.2 Å of the H, and a level takes the lower of those in each method unless it says otherwise. That second search mostly began by drawing two metals together as the O between them made way. It had no learned potential, hops or settling, so how fast its form arises is unknown, and charge 0 wasn't started from it. A hop moves an O or H by over 1.5 Å to another site, or changes what an H is bonded to. It keeps any trapped electrons at every minimum and saddle on its way, and in r²SCAN has a barrier back of at least 0.15 eV. Its barrier is r²SCAN's highest saddle over the start, with no zero-point energy or correction for images. Where it has several, those within 0.1 eV of that one were tested too, and some lower ones, as where its prefactor is large. Its rate adds the waiting time over any of them that lengthens the wait by a quarter or more in some method. An untested one may still be the slowest. A rate is along that one way, and counts no time in any minimum but the start. A hop's end may fall further. A single hop may be undone, so these aren't the activation energies of diffusion. Climbing-image nudged elastic bands (NEBs) ran towards the likeliest neighbouring minima. A saddle was sought at each hump, and any that converged was relaxed down both sides, until saddles, or NEBs with no hump, joined the two ends, or a few rounds had run. The lowest hops found are given, with each sort of end in turn. Rates are from harmonic transition-state theory with quantum modes and no thermal expansion, times Skodje and Truhlar's tunnelling factor for a parabolic barrier. A prefactor is one saddle's rate divided by exp(−barrier/kT), so it includes the zero-point energy, which the barrier leaves out. Every method's rate has r²SCAN's prefactor, in which any other mode within 15 cm⁻¹ of zero counts as 15. The modes are the whole cell's, at the lower cutoff. Structures and charges are r²SCAN's. In, Ga and Zn count as bonded to O within 2.65, 2.35 and 2.5 Å, and to H within 2.45, 2.2 and 2.25. A bond to O is broken or made if it passes that by 0.15 Å on both sides. Coordinates are in Å from the O, the vacant site, the H or the middle of two H.", "film's_making": "The film is modelled by 8 cubic, periodic and stoichiometric cells of 171 atoms, with no surface and no hydrogen of their own. A learned potential cooled each from a melt, at 10 K/ps from 1,900 to 700 K, at no pressure. r²SCAN relaxed the cells to zero pressure, though a cube keeps a shear stress of about 1 GPa, and aged them: it put a vacancy (neutral, and +2) or a proton at each O, or a hydride beside each metal atom, relaxed, undid that and relaxed again, and kept any form that was over 0.04 eV lower with no O–O or metal–metal bond. A wider search can still find lower ones. A sputtered or ALD film isn't made so, and its structure may differ.", "known_errors": "At 34 sites r²SCAN's search was repeated with twice the effort and another seed. Of their 50 lowest barriers, 37 stayed within 0.05 eV. The rest moved by a median of 24%, and three several-fold, mostly as the defect began in another form. At the full cutoff and with opposite finite differences, 12 hops' r²SCAN prefactors moved by 0.08 of a decade (root mean square; 20%), but the harmonic approximation itself wasn't tested. Converged again in cells eight times as large, in r²SCAN at the lower cutoff, 61 barriers moved by 0.10 eV (root mean square; 12% of their mean), and most where the defect rearranges the film widely. Nine more had saddles whose filled level lay over r²SCAN's conduction edge or within 0.3 eV of it, and at least four of those ionised. Even with their electrons kept at the defect, the nine fell by 25% on average (17% in HSE06 at those structures), and two by over 75%. At the same structures, 31 r²SCAN barriers differed in VASP by 0.05 eV (root mean square; 6%). Against the RPA at the same structures, 36 barriers of defects with H were on average 12% lower in r²SCAN, and 7 to 8% in HSE06 and DD-PBE0, while HISS's scattered by 12%. For 24 of bare vacancies, the root mean square difference was 5% in HSE06 and DD-PBE0, 10% in r²SCAN and 14% in HISS. ", "lab_check": "We found no measurement of single hops in a film, or of H⁻'s, so only H⁺'s long-range diffusion was tested. For H⁺ in crystalline In₂O₃, HSE06's diffusivity at 450 °C was 6 times the measured one, within our bar of 30 times, but its activation energy was 44% (0.21 eV) too high, which misses our bar of 25%. In amorphous InGaZnO₄, HSE06's diffusivity (a geometric mean of eight cells) was off from four measured ones by a factor of 12 (from the logarithms' root mean square), within the bar of 30, being about 12 times too low at 100 °C and 19 times too high at 400. Its activation energy was 54% (0.44 eV) over the slope through those four, which misses the bar of 25%, and the other methods' were 46 to 68% over. The search was widened after the first comparison, in which HSE06 had a factor of 14 and 61%. The four are from one study, by way of a later paper's figure, of films rich in H whose ratio we took to be 1:1:1, and don't lie on one line: deuterium's slope up to 200 °C is 0.89 eV, and H's from 300 °C is 1.29. In crystalline ZnO, where we set no bar as measured slopes disagree, HSE06's diffusivity at 300 °C was about 85 times two measured ones, which traps may lower. Models of films' anneals and transistors' drift that were built on like calculations have missed their tests against measurements.", "cell": {"atoms": "In18 Ga36 Zn18 O99", "side_Å": 13.02, "film's_density_g/cm³": 5.66}, "site": "cell 6, site 119, an O that was chosen at random, apart from its cell's others", "charges": [{"charge": "+1", "start": {"hydrogen_is": "a hydroxyl", "hydrogen": [{"nearest_O_Å": 1.005, "next_O_Å": 1.61, "between_those_O_Å": 2.61, "nearest_O's_metals": "Ga at 1.88 Å (4 O), In at 2.11 Å (4 O)", "Bader_charge_e": 0.63}]}, "search": "17 relaxations at neighbouring places, 38 NEBs and 49 saddles, after pooling with another search in this cell", "hops": [{"hop": "the proton moves to another O", "saddles_on_the_way": 1, "H_moves_Å": [1.31], "film's_change": {"furthest_move": "Zn by 0.95 Å", "move_over_0.5_Å": "2 Zn, 1 O and 2 In", "bonds_broken": "2 In–O and 2 Zn–O", "bonds_made": "3 In–O, 1 Ga–O and 2 Zn–O"}, "saddle": {"its_unstable_mode_moves_most": "H", "hydrogen": [{"nearest_O_Å": 1.133, "next_O_Å": 1.33, "between_those_O_Å": 2.45, "nearest_O's_metals": "Ga at 1.83 Å (4 O), Ga at 1.89 Å (4 O)", "Bader_charge_e": 0.63}], "atoms_within_3.5_Å_of_the_moving_H_xyz": "H 0.00 0.00 0.00; O 0.65 -0.45 0.81; O -0.84 0.68 -0.77; In -0.30 2.48 0.11; Ga -0.33 -1.72 1.82; Zn -2.49 0.14 0.55; Ga 2.42 -0.75 0.47; O 0.89 -1.27 -2.06; O -1.47 1.50 1.56; O -1.90 -1.68 0.92; In -0.81 -0.29 -2.57; O 3.28 0.88 0.36; O 1.46 3.02 -0.93", "imaginary_wavenumber_cm⁻¹": 339}, "end": {"hydrogen_is": "a hydroxyl", "hydrogen": [{"nearest_O_Å": 0.981, "next_O_Å": 1.99, "between_those_O_Å": 2.89, "nearest_O's_metals": "In at 2.11 Å (6 O), In at 2.14 Å (5 O)", "Bader_charge_e": 0.6}]}, "end_over_the_start_eV": {"r²SCAN": 0.18, "HSE06": 0.14, "DD-PBE0": 0.12, "HISS": 0.12, "HSE06, relaxed": 0.13}, "barrier_eV": {"r²SCAN": 0.47, "HSE06": 0.35, "DD-PBE0": 0.32, "HISS": 0.28, "HSE06, relaxed": 0.35}, "barrier's_range_across_methods": {"eV": 0.19, "percent_of_their_mean": 54}, "zero-point_change_eV": -0.04, "rates": {"100 °C": {"prefactor_THz": 1.7, "log10_of_the_rate_per_second": {"r²SCAN": 5.9, "HSE06": 7.6, "DD-PBE0": 7.9, "HISS": 8.5, "HSE06, relaxed": 7.4}, "range_in_decades": 2.6, "H's_rate_over_D's": 2.5}, "250 °C": {"prefactor_THz": 0.97, "log10_of_the_rate_per_second": {"r²SCAN": 7.5, "HSE06": 8.7, "DD-PBE0": 8.9, "HISS": 9.3, "HSE06, relaxed": 8.6}, "range_in_decades": 1.8, "H's_rate_over_D's": 1.9}, "400 °C": {"prefactor_THz": 0.71, "log10_of_the_rate_per_second": {"r²SCAN": 8.4, "HSE06": 9.3, "DD-PBE0": 9.5, "HISS": 9.8, "HSE06, relaxed": 9.2}, "range_in_decades": 1.4, "H's_rate_over_D's": 1.6}}}, {"hop": "the proton moves to another O", "saddles_on_the_way": 2, "H_moves_Å": [2.56], "film's_change": {"furthest_move": "O by 0.65 Å", "move_over_0.5_Å": "2 O", "bonds_made": "1 In–O and 1 Ga–O"}, "saddle": {"its_unstable_mode_moves_most": "H", "hydrogen": [{"nearest_O_Å": 1.17, "next_O_Å": 1.31, "between_those_O_Å": 2.45, "nearest_O's_metals": "Ga at 1.88 Å (4 O), Zn at 2.06 Å (4 O), Zn at 2.07 Å (5 O)", "Bader_charge_e": 0.62}], "atoms_within_3.5_Å_of_the_moving_H_xyz": "H 0.00 0.00 0.00; O -0.66 0.06 0.96; O 0.99 0.11 -0.84; Ga 0.87 0.18 2.05; Zn -1.57 1.90 0.78; Ga 1.57 -1.51 -1.41; In 0.12 1.31 -2.28; O -1.76 0.53 -1.98; O 1.88 1.60 1.36; O -0.31 2.77 -0.85; O -0.09 -2.15 -1.98; Zn -2.19 -1.02 1.82; O 1.88 -1.34 2.25; Zn -2.00 -1.39 -2.25", "imaginary_wavenumber_cm⁻¹": 759}, "end": {"hydrogen_is": "a hydroxyl", "hydrogen": [{"nearest_O_Å": 0.993, "next_O_Å": 1.9, "between_those_O_Å": 2.88, "nearest_O's_metals": "Ga at 1.93 Å (4 O), Zn at 2.10 Å (4 O), Zn at 2.14 Å (5 O)", "Bader_charge_e": 0.62}]}, "end_over_the_start_eV": {"r²SCAN": 0.05, "HSE06": 0.08, "DD-PBE0": 0.09, "HISS": 0.13, "HSE06, relaxed": 0.08}, "barrier_eV": {"r²SCAN": 0.53, "HSE06": 0.57, "DD-PBE0": 0.59, "HISS": 0.65, "HSE06, relaxed": 0.57}, "barrier's_range_across_methods": {"eV": 0.12, "percent_of_their_mean": 21}, "zero-point_change_eV": -0.13, "rates": {"100 °C": {"prefactor_THz": 380.0, "log10_of_the_rate_per_second": {"r²SCAN": 7.5, "HSE06": 6.9, "DD-PBE0": 6.6, "HISS": 5.9, "HSE06, relaxed": 6.8}, "range_in_decades": 1.6, "H's_rate_over_D's": 3.7}, "250 °C": {"prefactor_THz": 120.0, "log10_of_the_rate_per_second": {"r²SCAN": 9.0, "HSE06": 8.6, "DD-PBE0": 8.4, "HISS": 7.9, "HSE06, relaxed": 8.6}, "range_in_decades": 1.2, "H's_rate_over_D's": 2.5}, "400 °C": {"prefactor_THz": 72.0, "log10_of_the_rate_per_second": {"r²SCAN": 9.9, "HSE06": 9.6, "DD-PBE0": 9.4, "HISS": 9.0, "HSE06, relaxed": 9.6}, "range_in_decades": 0.9, "H's_rate_over_D's": 2.1}}}], "notes": ["1 of the lowest hops didn't hold at the full cutoff."]}, {"charge": "−1", "start": {"hydrogen_is": "H on metal", "hydrogen": [{"nearest_O_Å": 2.444, "its_metals": "Ga at 1.63 Å (4 O), Ga at 1.77 Å (4 O)", "Bader_charge_e": -0.48}]}, "search": "40 relaxations at neighbouring places, 18 NEBs and 25 saddles", "ionising": "It can give electrons to the conduction band, as it becomes a hydroxyl. In r²SCAN the lowest such way found has its top 1.42 eV over the start. That is only an upper bound, and has no rate, since the band lies well over its true edge at this k-point.", "hops": [{"hop": "H moves among the metals", "saddles_on_the_way": 1, "H_moves_Å": [1.6], "film's_change": {"furthest_move": "O by 2.07 Å", "move_over_0.5_Å": "2 O", "bonds_broken": "1 In–O, 3 Ga–O and 1 Zn–O", "bonds_made": "2 In–O, 1 Ga–O and 1 Zn–O"}, "saddle": {"its_unstable_mode_moves_most": "O", "hydrogen": [{"nearest_O_Å": 2.434, "its_metals": "Ga at 1.58 Å (3 O), In at 2.04 Å (4 O)", "Bader_charge_e": -0.41}], "moving_O's_metals": "Ga at 1.98 Å (5 O), In at 2.12 Å (4 O), Ga at 2.28 Å (5 O)", "atoms_within_3.5_Å_of_the_moving_O_xyz": "O 0.00 0.00 0.00; Ga 0.82 -0.77 1.63; In -1.88 -0.43 -0.88; Ga 1.56 1.66 0.17; H -1.32 -2.03 0.26; O 2.28 0.56 -1.23; O 1.95 0.72 1.71; In 1.87 -1.56 -1.22; O 1.32 -2.30 0.64; O 0.12 2.84 0.35; In -1.50 2.04 1.37; O -0.58 -0.56 2.79; O -2.88 0.99 0.19; O -1.63 0.46 -2.76", "imaginary_wavenumber_cm⁻¹": 103}, "end": {"hydrogen_is": "H on metal", "hydrogen": [{"nearest_O_Å": 2.483, "its_metals": "Ga at 1.60 Å (4 O), In at 1.88 Å (4 O)", "Bader_charge_e": -0.42}]}, "end_over_the_start_eV": {"r²SCAN": 0.47, "HSE06": 0.57, "DD-PBE0": 0.58, "HISS": 0.62, "HSE06, relaxed": 0.58}, "barrier_eV": {"r²SCAN": 0.74, "HSE06": 0.79, "DD-PBE0": 0.8, "HISS": 0.84, "HSE06, relaxed": 0.79}, "barrier's_range_across_methods": {"eV": 0.1, "percent_of_their_mean": 13}, "zero-point_change_eV": -0.01, "rates": {"100 °C": {"prefactor_THz": 8.1, "log10_of_the_rate_per_second": {"r²SCAN": 3.0, "HSE06": 2.3, "DD-PBE0": 2.1, "HISS": 1.6, "HSE06, relaxed": 2.3}, "range_in_decades": 1.4, "H's_rate_over_D's": 1.0}, "250 °C": {"prefactor_THz": 8.1, "log10_of_the_rate_per_second": {"r²SCAN": 5.8, "HSE06": 5.3, "DD-PBE0": 5.2, "HISS": 4.8, "HSE06, relaxed": 5.3}, "range_in_decades": 1.0, "H's_rate_over_D's": 1.0}, "400 °C": {"prefactor_THz": 8.1, "log10_of_the_rate_per_second": {"r²SCAN": 7.4, "HSE06": 7.0, "DD-PBE0": 6.9, "HISS": 6.6, "HSE06, relaxed": 7.0}, "range_in_decades": 0.8, "H's_rate_over_D's": 1.0}}}, {"hop": "from H on metal to a hydroxyl", "saddles_on_the_way": 3, "H_moves_Å": [2.48], "film's_change": {"furthest_move": "O by 1.30 Å", "move_over_0.5_Å": "3 O, 1 Zn and 2 In", "bonds_broken": "1 In–O, 1 Ga–O and 2 Zn–O", "bonds_made": "2 In–O and 1 Zn–O"}, "saddle": {"its_unstable_mode_moves_most": "H", "hydrogen": [{"nearest_O_Å": 1.414, "next_O_Å": 2.4, "between_those_O_Å": 2.73, "nearest_O's_metals": "In at 2.07 Å (4 O), In at 2.18 Å (6 O)", "its_metals": "Ga at 1.67 Å (3 O), In at 2.20 Å (4 O)", "Bader_charge_e": -0.02}], "atoms_within_3.5_Å_of_the_moving_H_xyz": "H 0.00 0.00 0.00; O 0.57 1.16 -0.58; Ga -0.24 -1.64 -0.23; In -1.42 1.20 -1.18; O 2.21 -0.62 0.68; O 0.12 1.26 2.31; Ga 1.79 0.76 1.82; O 1.26 -1.83 -1.52; In 2.38 0.15 -1.26; O -1.87 -2.29 -0.90; Ga -0.93 -0.12 3.02; O -2.04 2.60 0.20; O -2.55 -0.19 2.20; O 0.19 -3.35 0.46; O -0.59 -0.37 -3.33; O -3.30 0.38 -0.96", "imaginary_wavenumber_cm⁻¹": 1134}, "end": {"hydrogen_is": "a hydroxyl", "hydrogen": [{"nearest_O_Å": 0.968, "next_O_Å": 1.98, "between_those_O_Å": 2.81, "nearest_O's_metals": "In at 2.24 Å (6 O), In at 2.30 Å (4 O)", "Bader_charge_e": 0.53}], "trapped_electrons": {"of_the_highest_filled_level": "Ga with 3 O has 24% (and gains 0.74 e), In with 4 O has 13% (and gains 0.35 e)", "closest_of_those_metals": "Ga–In at 2.70 Å, against 3.25 in the perfect film"}}, "end_over_the_start_eV": {"r²SCAN": 0.53, "HSE06": 0.55, "DD-PBE0": 0.6, "HISS": 0.77, "HSE06, relaxed": 0.55}, "barrier_eV": {"r²SCAN": 1.38, "HSE06": 1.51, "DD-PBE0": 1.57, "HISS": 1.73, "HSE06, relaxed": 1.51}, "barrier's_range_across_methods": {"eV": 0.35, "percent_of_their_mean": 23}, "zero-point_change_eV": -0.11, "rates": {"100 °C": {"prefactor_THz": 5100.0, "log10_of_the_rate_per_second": {"HSE06": -4.7, "DD-PBE0": -5.5, "HISS": -7.6, "HSE06, relaxed": -4.7}, "range_in_decades": 2.9, "H's_rate_over_D's": 3.3}, "250 °C": {"prefactor_THz": 1800.0, "log10_of_the_rate_per_second": {"HSE06": 0.7, "DD-PBE0": 0.1, "HISS": -1.4, "HSE06, relaxed": 0.7}, "range_in_decades": 2.1, "H's_rate_over_D's": 2.1}, "400 °C": {"prefactor_THz": 1200.0, "log10_of_the_rate_per_second": {"HSE06": 3.8, "DD-PBE0": 3.3, "HISS": 2.2, "HSE06, relaxed": 3.8}, "range_in_decades": 1.6, "H's_rate_over_D's": 1.8}}, "notes": ["At the saddle, in r²SCAN, the highest filled level lies over the conduction edge or within 0.3 eV of it, so in a larger cell the band may take its electrons.", "Its prefactor is unusually large, as the modes are much softer at the saddle. The harmonic rate may be too high, or another of its saddles may limit it."]}]}], "note_on_the_runs": "A run of rough relaxations has up to four, with the time of all and the steps of the longest.", "run_times": ["rough r²SCAN relaxations of a search, in our DFT code, 17 runs (172 atoms): 70 to 659 s each on 8 vCPUs (AMD EPYC, Intel Xeon).", "rough r²SCAN bands, with their saddles and descents, in our DFT code, 56 runs (172 atoms): 131 to 2,181 s each on 8 vCPUs (AMD EPYC, Intel Xeon).", "a rough r²SCAN saddle and its descents, in our DFT code (172 atoms): 1,162 s on 4 vCPUs (Intel Xeon).", "r²SCAN saddle search and single point, in our DFT code, 5 runs (172 atoms): 306 to 585 s each on 8 vCPUs (AMD EPYC, AMD EPYC 9755, Intel Xeon).", "single points in HSE06, DD-PBE0, HISS, with the search for lower states, in our DFT code (172 atoms): 50 s on one H100.", "HSE06 saddle search and single point, in our DFT code (172 atoms): 32 s on one H100.", "r²SCAN relaxation and single point, in our DFT code, 5 runs (172 atoms): 230 to 273 s each on 8 vCPUs (AMD EPYC).", "single points in HSE06, DD-PBE0, HISS, with the search for lower states, in our DFT code, 8 runs (172 atoms): 37 to 103 s each on one H200.", "HSE06 relaxation and single point, in our DFT code, 5 runs (172 atoms): 21 to 24 s each on one H200.", "the whole cell's rough r²SCAN force constants, by finite differences, in our DFT code, 6 runs (172 atoms): 166 to 201 s each on one H200.", "the whole cell's rough r²SCAN force constants, by finite differences, in our DFT code (172 atoms): 182 s on one H100.", "HSE06 saddle search and single point, in our DFT code, 3 runs (172 atoms): 36 to 38 s each on one H200."]}